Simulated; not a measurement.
{"formula": "Sr2Rh5B4", "space_group": "Fmmm", "property": "phonon spectrum", "method": {"name": "harmonic phonons by finite displacements in r²SCAN", "program": "The DFT code for the forces and phonopy 4.13 for the interpolation, with our own scripts for the force constants and sums", "known_error": "In our tests on crystals that r²SCAN makes metals without moments, the entropy at 298 K was typically 2% from the measured one and at worst 13% too low (13 crystals), the highest optical frequency at Γ, without any longitudinal shift, typically 4% and at worst 14% (14), and the zone's boundary wasn't tested."}, "notes": ["The force constants are from frozen waves at 5 distinct wavevectors, on a superlattice that is at least 11 Å across.", "The electrons are smeared by 0.15 eV, which weakens any anomaly that comes from the Fermi surface.", "The sums over the modes are given whether or not the crystal survives to each temperature, and leave out anharmonicity, thermal expansion and the electrons' part.", "The k-points can move a metal's low modes far: in our tests a denser mesh raised one by half in one metal, and made a large imaginary one real in another.", "An instability that the Fermi surface causes between the calculated wavevectors could be missed, as could a weak one to a uniform strain.", "The Debye temperature is that of a Debye spectrum with the same mean frequency, and can lie far from the usual one, which rests on the sound waves.", "The dispersion's lines are in the reciprocal axes of the conventional cell, and run from Γ up to the wave that doubles the primitive cell. A point with * is interpolated, which is least sure for the lowest branches, and can make a real mode imaginary.", "Wavevectors q are in the reciprocal axes of the conventional cell. After ≡ comes the shortest equivalent one."], "values": {"has_imaginary_modes": false, "highest_frequency_cm-1": 668, "optical_frequencies_at_gamma_cm-1": [108, 115, 124, 124, 127, 131, 136, 137, 166, 175, 178, 180, 191, 217, 217, 227, 241, 257, 378, 397, 397, 428, 452, 461, 473, 498, 519, 529, 564, 668], "frequencies_at_zone_boundary_cm-1": {"q = (1, 0, 0) ≡ (0, 1, 1)": [70, 100, 111, 113, 121, 121, 124, 126, 128, 132, 143, 160, 166, 169, 170, 184, 188, 196, 212, 229, 264, 340, 346, 400, 425, 441, 445, 463, 524, 569, 571, 586, 625], "q = (0, 0, 1)": [71, 74, 90, 91, 104, 118, 123, 127, 128, 134, 140, 153, 177, 185, 185, 192, 195, 199, 228, 232, 259, 370, 374, 404, 422, 433, 448, 454, 524, 562, 582, 599, 611], "q = (0, 1, 0)": [74, 81, 91, 91, 123, 132, 133, 135, 136, 148, 157, 160, 162, 172, 179, 186, 186, 219, 231, 235, 253, 356, 370, 409, 429, 439, 464, 491, 521, 524, 528, 568, 620], "q = (1/2, 1/2, 1/2)": [91, 92, 93, 104, 119, 124, 136, 136, 142, 145, 154, 162, 175, 180, 190, 199, 206, 211, 213, 229, 235, 361, 378, 390, 403, 450, 452, 484, 511, 548, 567, 570, 609]}, "dispersion_cm-1": {"(ζ, 0, 0)": {"ζ = 0": [0, 0, 0, 108, 115, 123, 124, 127, 131, 136, 137, 166, 175, 178, 180, 191, 217, 217, 227, 241, 257, 378, 397, 397, 428, 452, 461, 473, 498, 519, 529, 564, 668], "ζ = 1/2*": [81, 91, 92, 104, 115, 126, 130, 135, 140, 145, 168, 170, 171, 177, 188, 196, 201, 215, 221, 226, 234, 365, 365, 387, 408, 447, 460, 472, 501, 541, 557, 602, 611], "ζ = 1": [70, 100, 111, 113, 121, 121, 124, 126, 128, 132, 143, 160, 166, 169, 170, 184, 188, 196, 212, 229, 264, 340, 346, 400, 425, 441, 445, 463, 524, 569, 571, 586, 625]}, "(0, ζ, 0)": {"ζ = 0": [0, 0, 0, 108, 115, 123, 124, 127, 131, 136, 137, 166, 175, 178, 180, 191, 217, 217, 227, 241, 257, 378, 397, 397, 428, 452, 461, 473, 498, 519, 529, 564, 668], "ζ = 1/2*": [45, 48, 85, 104, 108, 123, 128, 134, 136, 140, 141, 160, 172, 180, 182, 184, 206, 218, 229, 238, 255, 366, 383, 403, 429, 450, 457, 491, 495, 526, 539, 553, 649], "ζ = 1": [74, 81, 91, 91, 123, 132, 133, 135, 136, 148, 157, 160, 162, 172, 179, 186, 186, 219, 231, 235, 253, 356, 370, 409, 429, 439, 464, 491, 521, 524, 528, 568, 620]}, "(0, 0, ζ)": {"ζ = 0": [0, 0, 0, 108, 115, 123, 124, 127, 131, 136, 137, 166, 175, 178, 180, 191, 217, 217, 227, 241, 257, 378, 397, 397, 428, 452, 461, 473, 498, 519, 529, 564, 668], "ζ = 1/2*": [42, 44, 86, 111, 112, 116, 123, 128, 130, 136, 141, 147, 159, 179, 184, 190, 210, 221, 226, 236, 258, 376, 376, 415, 422, 436, 454, 463, 521, 522, 563, 574, 651], "ζ = 1": [71, 74, 90, 91, 104, 118, 123, 127, 128, 134, 140, 153, 177, 185, 185, 192, 195, 199, 228, 232, 259, 370, 374, 404, 422, 433, 448, 454, 524, 562, 582, 599, 611]}}, "density_of_states": {"bin_width_cm-1": 40, "percent_of_modes": [0, 3, 12, 20, 15, 11, 2, 0, 2, 7, 4, 8, 3, 6, 5, 2, 0]}, "mean_frequency_cm-1": 273, "mean_frequency_by_element_cm-1": {"Sr": 130, "Rh": 177, "B": 465}, "debye_temperature_of_the_mean_frequency_K": 524, "widest_gap_cm-1": 77, "branch_groups": [{"branches": 21, "range_cm-1": [0, 263], "kinetic_energy_percent": {"Rh": 68, "Sr": 28}}, {"branches": 12, "range_cm-1": [340, 668], "kinetic_energy_percent": {"B": 95}}], "zero_point_energy_meV_per_atom": 50.8, "vibrational_free_energy_meV_per_atom": {"50 K": 51, "100 K": 48, "200 K": 35, "298 K": 14, "600 K": -92, "1000 K": -289}, "vibrational_entropy_J_per_K_mol_atoms": {"50 K": 1.8, "100 K": 7.1, "200 K": 17.2, "298 K": 25.1, "600 K": 40.9, "1000 K": 53.3}, "isochoric_heat_capacity_J_per_K_mol_atoms": {"50 K": 4.5, "100 K": 11.1, "200 K": 18.0, "298 K": 21.0, "600 K": 23.8, "1000 K": 24.5}, "isochoric_specific_heat_at_298_K_J_per_g_K": 0.315, "mean_on_site_force_constant_N_per_m": {"Sr": 95, "Rh": 220, "B": 145}, "rms_displacement_along_one_axis_at_298_K_Å": {"Sr": 0.08, "Rh": 0.063, "B": 0.078}, "rms_displacement_along_one_axis_at_0_K_Å": {"Sr": 0.04, "Rh": 0.033, "B": 0.061}, "rms_displacement_by_axis_at_298_K_Å": {"Sr": {"a": 0.085, "b": 0.075, "c": 0.081}, "Rh": {"a": 0.058, "b": 0.066, "c": 0.064}, "B": {"a": 0.076, "b": 0.087, "c": 0.071}}}, "structure": {"cell": {"a": 5.54, "b": 10.062, "c": 11.257}, "sites": [["Sr", "8i", 0, 0, 0.3562], ["Rh", "4a", 0, 0, 0], ["Rh", "8e", 0.25, 0.25, 0], ["Rh", "8f", 0.25, 0.25, 0.25], ["B", "16m", 0, 0.1649, 0.1281]], "relaxed_in": "r²SCAN", "starting_structure": "a calculated one from the Materials Project"}, "ground_state": {"method": "r²SCAN", "program": "dft", "energy_above_hull_meV_per_atom": 1, "magnetic_order": "none"}, "notes_on_the_results": {"notes": ["The zone's boundary is listed only where a wave doubles the cell. The softest mode there has 67% of its kinetic energy on Rh and 31% on Sr. Rh moves furthest."]}, "run_times": {"this_property": ["r²SCAN single point, 52 runs: from 14 s (11 atoms, 768 k-points) to 2.1 min (22 atoms, 384 k-points) on 16 vCPUs (AMD EPYC), summing to 63 min.", "phonopy, phonon spectrum and thermal properties from given force constants (11 atoms): 3 s on 4 vCPUs (AMD EPYC).", "phonopy, phonon density of states from given force constants (11 atoms): 2 s on 4 vCPUs (AMD EPYC).", "phonopy, phonon dispersion from given force constants (11 atoms): 1 s on 4 vCPUs (AMD EPYC).", "Together these used 17 vCPU-hours."]}}